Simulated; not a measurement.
{"formula": "NaMnNpBr6", "space_group": "P-31c", "property": "Bader charges", "method": {"name": "r²SCAN+U (U = 1.7 eV on Mn and 1 eV on Np), with Bader's analysis of the density", "program": "our DFT code", "known_error": "In our tests on over 100 crystals, our DFT code's and VASP's mean charges of an element differed by 0.01 e in the median, and by about 0.3 e at most, in perchlorates, where our DFT code's match a calculation with all the electrons."}, "notes": ["A Bader charge is not an oxidation state: in a salt it's usually smaller, and in an alloy it also counts how the atoms share the space.", "Our own script averages the atoms' charges, and gives any maximum of the density on a bond between two like atoms of a non-metal or metalloid to those atoms.", "The values leave out spin–orbit coupling.", "The remaining notes are on the crystal's structure and ground state.", "The ground state's moments on neptunium are the spins alone, without the orbital moments that spin–orbit coupling brings. The real moments on neptunium, and their order, may be quite different, or they may vanish.", "In our tests on five chlorides and bromides, the gap in r²SCAN with a U was up to 1.5 eV too narrow.", "With spin–orbit coupling a gap in r²SCAN+U is usually too narrow, so it needn't be nearer the real one than the gap without.", "r²SCAN+U can choose the wrong magnetic order, or give one to a crystal that really has none."], "caution": "The crystal's structure or ground state is in some doubt; see the notes after the results.", "structure": {"cell": {"a": 7.181, "c": 12.973}, "sites": [["Na", "2b", 0, 0, 0], ["Mn", "2c", "1/3", "2/3", 0.25], ["Np", "2d", "2/3", "1/3", 0.25], ["Br", "12i", 0.0221, 0.3606, 0.1296]], "relaxed_in": "r²SCAN+U (U = 1.7 eV on Mn and 1 eV on Np)", "starting_structure": "a calculated one from the Alexandria database"}, "values": {"mean_charges_e": {"Na": 0.89, "Mn": 1.37, "Np": 2.01, "Br": -0.71}, "mean_basin_volumes_Å3": {"Na": 10.4, "Mn": 12.4, "Np": 22.4, "Br": 40.3}}, "ground_state": {"method": "r²SCAN+U", "program": "our DFT code", "energy_above_hull_meV_per_atom": 35, "magnetic_order": "antiferromagnetic", "kind_of_order_is_decided_in_this_method": false}, "notes_on_the_results": {"notes": ["The remaining notes are on the crystal's structure and ground state.", "The magnetic order is undecided, since the lowest states are too close to rank with confidence."]}, "run_times": {"this_property": ["Our DFT code, r²SCAN+U single point with Bader charges (18 atoms, 75 k-points, spin-polarised): 22 s on 16 vCPUs (AMD EPYC)."]}}